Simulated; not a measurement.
{"material": "amorphous ZrO₂", "defect": "S in place of Zr", "method": "These results are calculated by density functional theory, in the hybrid HSE06 unless a key names another functional. The film is modelled by 6 periodic cells, with no surface, which were chosen from 12 for a low energy and a wide gap. First the learned potential PET-MAD-S 1.6 quenched them from the melt at about 70 K/ps, with springs to keep hot anions from pairing. r²SCAN then aged each by keeping whichever of over 100 local disturbances lowered it, and r²SCAN+rVV10 relaxed it to zero stress. Plain r²SCAN then relaxed its atoms once more. Each site is a random Zr atom of a cell. The film only relaxes about the defect, and isn't melted or annealed with it, so an impurity that was there during growth may be bonded otherwise. Our plane-wave PAW DFT code relaxed each charge at fixed volume and spin, first in r²SCAN (500 eV) from distorted starts and from the neighbouring charges' structures, and then in HSE06 (450 eV) from the best of those, at Γ. Spin–orbit coupling and zero-point motion are left out. Charged cells have Kumagai and Oba's correction, and vertical levels that of Gake et al., both in our own code, with the film's dielectric constants from perturbation theory in r²SCAN, at Γ in one to three of its cells.", "known_error": "In our tests, mostly on vacancies, H and main-group guests in oxides and nitrides, a site's thermodynamic level in HSE06 moved by 0.05 eV in VASP at the same structures (root mean square), by 0.2 in a cell four times as large, and by 0.2 with 60% more starts, which moved a mean of six sites by 0.1. Most hardly moved, and a few by 1 eV or more. Those starts moved HSE06's vertical levels by 0.4 eV, and formation energies in both HSE06 and r²SCAN by 0.2, apart from two sites in Si₃N₄. Where we compared them, HSE06's gaps of such cells lay from about 1.5 eV under measured ones (SiO₂ and AlN) to about 1 over (Nb₂O₅), so whether a level near an edge is in a real film's gap isn't settled.", "check_against_measurements": "In HSE06, eleven vertical levels in amorphous oxides were 0.9 eV from measured absorption, photoemission and detrapping energies (root mean square), which misses our bar of 0.6, though an absorption also has the attraction that these leave out. The error in a change was 1.2 eV, against 2.1 for predicting none. HSE06's thermodynamic levels in two silicate glasses failed against redox potentials in melts: under 80% of pairs were in order, and changes were worse than predicting none. A melt compensates each charge and these cells don't, and the errors follow the defect's charge, by about 1 eV for each unit.", "definitions": "A level is the Fermi level at which two relaxed charges are equal in energy, whatever barrier lies between them. A vertical level keeps the atoms of its first charge, and has no attraction between electron and hole. Each method's edges are its own highest filled and lowest empty levels of the same cell with nothing added. They can be tail states, and they and the film's own traps can lie on the miscoordinated atoms that a fast quench leaves. U is the level at which a charge gains an electron less that at which it loses one. It is given only at sites where every carrier is on or beside the defect, and the spin on the S changes in both steps with no bond between anions made or broken, so its mean needn't be the difference of the mean levels. A carrier counts as spread if under about half of it lies in a sphere of 15 atoms' volume. So small a cell can't hold a shallow, hydrogen-like state. A state with no unpaired electron is spin-restricted. Each method has its own state of each charge, which is the lowest that it found, except that one with a spread carrier has to be 0.7 eV lower to count, and one with a carrier trapped elsewhere 0.5 eV. Charges that weren't tried can be lower, as the film itself can trap further carriers. A bond is any contact within 0.45 Å of the covalent radii's sum that no third atom bridges at over 80°. Formation energies have the Fermi level at the method's own valence edge, and exchange atoms with orthorhombic S₈ and ω-Zr. They leave out what the glass itself gained, where undoing the defect shows a gain. If the S held all the change, its formal valence would be the charge plus 4. An atom's spin or share is that in its Voronoi cell.", "charges_tried": ["+2", "+1", "0", "−1"], "site": "2 of 6", "place_angstrom": [9.7, 1.86, 10.3], "bonds_of_the_Zr_that_was_there_in_r2scan": "O at 2.01, O at 2.07, O at 2.07, O at 2.17, O at 2.22, O at 2.29, O at 2.54 Å", "the_host_cells_atoms_by_number_of_bonds_in_r2scan": {"O": {"2": 3, "3": 43, "4": 26}, "Zr": {"5": 1, "6": 15, "7": 16, "8": 4}}, "structure_before_relaxing_made_from_the_r2scan_host": {"lattice_angstrom": [[10.861, 0.151, -0.11], [0.15, 10.76, 0.045], [-0.113, 0.045, 11.464]], "positions_angstrom": {"O1": [0.73, 4.31, 7.29], "O2": [6.19, 6.11, 2.67], "O3": [8.78, 1.59, 7.95], "O4": [4.35, 8.71, 2.46], "O5": [4.2, 3.57, 3.59], "O6": [9.13, 3.8, 9.23], "O7": [7.6, 9.47, 9.8], "O8": [1.07, 7.69, 3.89], "O9": [5.86, 8.81, 6.15], "O10": [7.68, 1.45, 10.52], "O11": [7.83, 4.8, 4.19], "O12": [6.76, 4.52, 10.33], "O13": [4.13, 9.44, 11.27], "O14": [4.54, 1.29, 11.32], "O15": [1.92, 7.58, 10.97], "O16": [0.41, 2.26, 9.18], "O17": [2.06, 2.89, 0.31], "O18": [6.11, 3.83, 1.19], "O19": [1.89, 5.22, 5.14], "O20": [6.24, 3.5, 5.52], "O21": [0.19, 0.56, 0.43], "O22": [4.6, 7.07, 7.99], "O23": [7.41, 7.14, 4.8], "O24": [0.77, 10.2, 3.79], "O25": [3.66, 10.44, 4.67], "O26": [0.07, 10.2, 6.84], "O27": [3.08, 10.4, 7.68], "O28": [3.69, 4.33, 6.91], "O29": [3.76, 1.9, 5.94], "O30": [10.2, -0.07, 9.42], "O31": [2.92, 2.02, 8.66], "O32": [1.68, 2.32, 4.25], "O33": [6.6, 6.89, 9.81], "O34": [0.8, 1.76, 6.66], "O35": [5.22, 6.02, 5.3], "O36": [10.17, 5.62, 4.28], "O37": [10.24, 1.79, 2.98], "O38": [8.07, 9.63, 7.39], "O39": [2.84, 6.3, 2.16], "O40": [9.06, 10.29, 1.9], "O41": [8.75, 6.04, 10.92], "O42": [6.71, 9.46, 3.83], "O43": [2.85, 5.44, 9.22], "O44": [2.15, 10.86, 10.16], "O45": [7.63, 2.49, 3.04], "O46": [9.8, 7.99, 6.16], "O47": [0.65, 5.04, 10.47], "O48": [8.58, 4.92, 1.79], "O49": [0.96, 8.74, 9.03], "O50": [7.55, 6.92, 7.42], "O51": [1.6, 6.89, 7.17], "O52": [6.26, 4.65, 7.89], "O53": [5.37, 1.07, 2.92], "O54": [9.03, 4.99, 6.86], "O55": [10.57, 6.73, 1.85], "O56": [10.1, 6.87, 8.51], "O57": [10.09, 3.06, 0.39], "O58": [6.09, 0.96, 6.67], "O59": [9.24, 8.35, 3.64], "O60": [0.41, 4.04, 2.4], "O61": [6.71, 10.44, 1.16], "O62": [7.72, 7.58, 1.28], "O63": [10.16, 8.82, 0.2], "O64": [8.83, 10.87, 4.72], "O65": [4.8, 6.33, 11.43], "O66": [9.67, 2.81, 5.3], "O67": [4.3, 3.73, 10.22], "O68": [3.55, 7.81, 4.91], "O69": [1.77, 8.99, 1.58], "O70": [2.76, 0.76, 2.15], "O71": [5.67, 1.89, 8.96], "O72": [5.43, 10.08, 8.53], "Zr73": [6.92, 5.76, 0.53], "Zr74": [5.48, 7.71, 4.08], "Zr75": [2.1, 3.29, 6.04], "Zr76": [3.45, 6.35, 6.39], "Zr77": [2.2, 3.52, 9.95], "Zr78": [5.98, 2.73, 10.94], "Zr79": [10.01, 8.99, 7.95], "Zr80": [4.66, 10.47, 6.44], "Zr81": [8.51, 6.56, 3.11], "Zr82": [-0.11, 6.03, 6.3], "Zr83": [7.44, 0.43, 2.96], "Zr84": [0.94, 1.93, 1.68], "Zr85": [8.24, 5.58, 8.99], "Zr86": [4.92, 5.52, 9.45], "Zr87": [8.14, 9.26, 0.3], "Zr88": [8.09, 9.03, 5.37], "Zr89": [9.41, 3.56, 3.41], "Zr90": [4.7, 10.61, 1.38], "Zr91": [6.38, 8.25, 8.31], "Zr92": [7.22, 0.53, 8.55], "Zr93": [1.25, 6.65, 9.27], "Zr94": [5.25, 2.88, 7.09], "Zr95": [7.05, 5.39, 6.02], "Zr96": [2.51, 9.1, 3.61], "Zr97": [10.63, 8.91, 2.32], "Zr98": [10.33, 5.08, 0.46], "Zr99": [10.6, 0.93, 4.9], "Zr100": [3.9, 0.38, 9.58], "Zr101": [9.94, 3.18, 7.4], "Zr102": [0.9, 9.53, 11.03], "Zr103": [3.56, 7.54, 0.77], "Zr104": [1.12, 0.43, 8.23], "Zr105": [6.09, 3.96, 3.24], "Zr106": [1.28, 5.77, 3.23], "Zr107": [3.61, 1.68, 3.81], "S108": [9.7, 1.86, 10.3]}}, "gap_in_hse06_ev": 5.35, "gap_in_r2scan_ev": 4.2, "levels": [{"charges": "+2/+1", "above_valence_edge_in_hse06_ev": 4.49, "below_conduction_edge_in_hse06_ev": 0.86, "above_valence_edge_in_r2scan_ev": 3.36}, {"charges": "+1/0", "above_valence_edge_in_hse06_ev": 1.63, "below_conduction_edge_in_hse06_ev": 3.72, "above_valence_edge_in_r2scan_ev": 0.93}, {"charges": "0/−1", "above_valence_edge_in_hse06_ev": 3.97, "below_conduction_edge_in_hse06_ev": 1.38, "above_valence_edge_in_r2scan_ev": 3.15}, {"charges": "+2/0", "above_valence_edge_in_hse06_ev": 3.06, "below_conduction_edge_in_hse06_ev": 2.29, "above_valence_edge_in_r2scan_ev": 2.15}], "vertical_levels": [{"from_charge": "+1", "to_charge": "+2", "above_valence_edge_in_hse06_ev": 0.44, "below_conduction_edge_in_hse06_ev": 4.91}, {"from_charge": "+1", "to_charge": "0", "above_valence_edge_in_hse06_ev": 3.65, "below_conduction_edge_in_hse06_ev": 1.7}, {"from_charge": "0", "to_charge": "+1", "above_valence_edge_in_hse06_ev": 0.24, "below_conduction_edge_in_hse06_ev": 5.11}, {"from_charge": "−1", "to_charge": "0", "above_valence_edge_in_hse06_ev": 1.27, "below_conduction_edge_in_hse06_ev": 4.07}], "u_by_charge_in_hse06_ev": {"+1": -2.86, "0": 2.34}, "states_in_hse06": [{"charge": "+2", "unpaired_electrons": 0, "lowest_of_the_charges_tried_at_fermi_levels": "below 3.06 eV", "formation_energy_in_r2scan_ev": 4.48, "correction_included_in_hse06_ev": -0.08, "bonds_of_the_added_S": "O at 1.45, O at 1.47, O at 1.47, O at 1.51 Å", "unpaired_electrons_tried_in_either_method": [0], "starts": {"HSE06": 1, "r²SCAN": 13}, "largest_force_ev_per_angstrom": 0.02, "relaxed_positions_of_atoms_that_moved_over_0.15_angstrom": {"O1": [0.68, 4.23, 7.09], "O3": [8.74, 1.51, 7.44], "O5": [4.36, 3.5, 3.65], "O6": [8.84, 3.43, 9.46], "O7": [8.16, 9.48, 9.54], "O9": [5.64, 8.81, 6.15], "O10": [7.72, 2.49, 11.44], "O12": [6.54, 4.68, 10.34], "O13": [3.66, 9.55, 11.31], "O16": [0.51, 2.26, 8.89], "O17": [1.97, 2.72, 0.29], "O18": [5.99, 4.0, 1.24], "O20": [6.24, 3.53, 5.67], "O21": [0.52, 0.12, 1.02], "O26": [-0.21, 10.17, 6.91], "O30": [9.09, 1.11, 10.1], "O31": [3.31, 2.05, 8.74], "O32": [1.87, 2.41, 3.99], "O33": [6.57, 7.03, 9.75], "O34": [0.93, 1.59, 6.47], "O38": [7.9, 9.61, 7.17], "O39": [2.74, 6.03, 2.03], "O41": [8.69, 5.9, 10.87], "O43": [2.72, 5.36, 9.11], "O44": [1.95, 11.07, 10.08], "O49": [0.49, 9.15, 9.2], "O52": [6.13, 4.77, 7.95], "O53": [5.45, 1.02, 2.76], "O54": [8.91, 4.83, 7.13], "O57": [10.14, 2.9, 0.02], "O58": [5.98, 1.0, 6.78], "O60": [0.3, 4.01, 2.29], "O61": [6.74, 10.29, 0.94], "O62": [7.86, 7.58, 1.19], "O63": [10.34, 8.84, 0.16], "O64": [8.79, 10.91, 4.58], "O66": [9.84, 2.87, 5.27], "O67": [4.11, 3.88, 10.35], "O69": [1.88, 8.74, 1.68], "O70": [2.9, 0.63, 2.23], "O71": [6.14, 2.08, 9.1], "O72": [5.48, 10.09, 8.67], "Zr75": [2.09, 3.27, 5.87], "Zr77": [2.05, 3.38, 9.93], "Zr78": [5.66, 2.9, 11.03], "Zr79": [9.71, 8.83, 8.0], "Zr84": [1.13, 1.78, 1.86], "Zr85": [7.99, 5.58, 9.01], "Zr86": [4.78, 5.65, 9.51], "Zr87": [8.34, 9.23, 0.17], "Zr88": [8.21, 9.05, 5.21], "Zr91": [6.25, 8.26, 8.14], "Zr92": [7.32, 0.58, 8.34], "Zr97": [10.71, 9.06, 2.26], "Zr100": [3.78, 0.3, 9.65], "Zr102": [1.22, 9.57, 11.2], "Zr103": [3.45, 7.42, 0.89], "Zr104": [1.02, 0.31, 8.11], "Zr107": [3.78, 1.63, 3.82], "S108": [8.94, 2.47, 10.62]}}, {"charge": "+1", "unpaired_electrons": 1, "carriers": "on or beside the defect", "formation_energy_in_r2scan_ev": 7.84, "correction_included_in_hse06_ev": -0.09, "bonds_of_the_added_S": "O at 1.48, O at 1.48, O at 1.50 Å", "atoms_with_most_spin": [{"atom": "S108", "spin": 0.37}, {"atom": "O6", "spin": 0.21, "from_the_added_atom_angstrom": 2.4, "bonds": "Zr at 1.99, Zr at 2.01 Å"}, {"atom": "O10", "spin": 0.14, "from_the_added_atom_angstrom": 1.5, "bonds": "S at 1.50, Zr at 2.24, Zr at 2.85 Å"}, {"atom": "O30", "spin": 0.12, "from_the_added_atom_angstrom": 1.5, "bonds": "S at 1.48, Zr at 2.57 Å"}], "unpaired_electrons_tried_in_either_method": [1], "starts": {"HSE06": 1, "r²SCAN": 21}, "largest_force_ev_per_angstrom": 0.034, "relaxed_positions_of_atoms_that_moved_over_0.15_angstrom": {"O1": [0.72, 4.22, 7.09], "O3": [8.89, 1.44, 7.56], "O5": [4.37, 3.49, 3.65], "O6": [8.97, 3.79, 9.13], "O7": [8.11, 9.41, 9.5], "O9": [5.62, 8.81, 6.17], "O10": [7.61, 2.06, 11.87], "O12": [6.61, 4.63, 10.36], "O13": [3.66, 9.54, 11.29], "O15": [1.98, 7.59, 10.76], "O16": [0.57, 2.26, 8.88], "O17": [1.94, 2.68, 0.31], "O18": [6.01, 4.01, 1.25], "O20": [6.27, 3.55, 5.67], "O21": [0.52, 0.1, 1.01], "O25": [3.83, 10.39, 4.67], "O26": [-0.17, 10.14, 6.81], "O30": [9.01, 0.94, 10.29], "O31": [3.41, 2.06, 8.74], "O32": [1.9, 2.39, 3.96], "O34": [1.03, 1.55, 6.42], "O38": [7.94, 9.63, 7.13], "O39": [2.74, 6.01, 1.96], "O43": [2.75, 5.29, 9.12], "O44": [1.97, 11.09, 10.06], "O49": [0.41, 9.29, 9.19], "O52": [6.17, 4.77, 7.94], "O53": [5.46, 1.03, 2.7], "O57": [10.0, 2.8, 0.18], "O58": [6.03, 1.02, 6.8], "O59": [9.35, 8.36, 3.53], "O60": [0.3, 3.99, 2.29], "O61": [6.71, 10.18, 0.93], "O62": [7.87, 7.58, 1.2], "O63": [10.34, 8.83, 0.14], "O64": [8.79, 10.93, 4.54], "O66": [9.84, 2.85, 5.28], "O67": [4.13, 3.87, 10.42], "O69": [1.88, 8.73, 1.64], "O70": [2.9, 0.57, 2.24], "O71": [6.25, 2.09, 9.15], "Zr75": [2.12, 3.26, 5.87], "Zr77": [2.08, 3.34, 9.95], "Zr78": [5.7, 2.89, 11.05], "Zr79": [9.71, 8.81, 7.96], "Zr83": [7.47, 0.45, 2.77], "Zr84": [1.12, 1.76, 1.89], "Zr87": [8.34, 9.2, 0.14], "Zr88": [8.26, 9.07, 5.18], "Zr90": [4.79, 10.48, 1.34], "Zr91": [6.27, 8.25, 8.17], "Zr92": [7.37, 0.57, 8.35], "Zr97": [10.72, 9.06, 2.22], "Zr102": [1.21, 9.59, 11.16], "Zr103": [3.44, 7.42, 0.85], "Zr104": [1.0, 0.32, 8.08], "Zr107": [3.81, 1.61, 3.81], "S108": [8.75, 2.25, 10.91]}}, {"charge": "0", "unpaired_electrons": 0, "carriers": "on or beside the defect", "lowest_of_the_charges_tried_at_fermi_levels": "above 3.06 eV and below 3.97 eV", "formation_energy_in_r2scan_ev": 8.77, "bonds_of_the_added_S": "O at 1.51, O at 1.52, O at 1.54 Å", "unpaired_electrons_tried_in_either_method": [0, 2], "starts": {"HSE06": 1, "r²SCAN": 35}, "largest_force_ev_per_angstrom": 0.026, "relaxed_positions_of_atoms_that_moved_over_0.15_angstrom": {"O1": [0.73, 4.23, 7.09], "O2": [6.28, 6.26, 2.68], "O3": [8.94, 1.43, 7.65], "O5": [4.38, 3.49, 3.63], "O6": [9.03, 3.89, 9.1], "O7": [8.12, 9.34, 9.46], "O9": [5.61, 8.81, 6.18], "O10": [7.45, 1.78, 12.29], "O12": [6.62, 4.66, 10.36], "O13": [3.64, 9.55, 11.27], "O15": [1.98, 7.6, 10.73], "O16": [0.6, 2.27, 8.88], "O17": [1.89, 2.67, 0.33], "O18": [6.05, 4.04, 1.25], "O20": [6.28, 3.58, 5.67], "O21": [0.5, 0.09, 1.0], "O25": [3.83, 10.39, 4.67], "O26": [-0.14, 10.16, 6.79], "O30": [8.65, 0.84, 10.45], "O31": [3.4, 2.07, 8.72], "O32": [1.9, 2.39, 3.95], "O33": [6.52, 7.04, 9.79], "O34": [1.07, 1.56, 6.4], "O38": [7.96, 9.67, 7.1], "O39": [2.74, 5.99, 1.93], "O43": [2.77, 5.24, 9.16], "O44": [2.0, 11.13, 10.06], "O45": [7.6, 2.54, 3.26], "O49": [0.39, 9.38, 9.19], "O52": [6.19, 4.78, 7.94], "O53": [5.46, 1.0, 2.69], "O55": [10.59, 6.63, 1.7], "O57": [9.78, 2.69, 0.27], "O59": [9.38, 8.35, 3.54], "O60": [0.28, 3.94, 2.29], "O61": [6.67, 10.05, 0.91], "O62": [7.91, 7.58, 1.2], "O63": [10.36, 8.82, 0.12], "O64": [8.81, 10.94, 4.53], "O66": [9.84, 2.84, 5.31], "O67": [4.19, 3.82, 10.44], "O69": [1.89, 8.72, 1.62], "O70": [2.89, 0.56, 2.25], "O71": [6.21, 2.1, 9.1], "O72": [5.51, 10.11, 8.67], "Zr75": [2.13, 3.27, 5.86], "Zr77": [2.12, 3.31, 9.98], "Zr78": [5.81, 2.89, 11.06], "Zr79": [9.71, 8.83, 7.95], "Zr83": [7.49, 0.51, 2.74], "Zr84": [1.08, 1.74, 1.91], "Zr87": [8.36, 9.23, 0.11], "Zr88": [8.28, 9.09, 5.16], "Zr90": [4.79, 10.47, 1.32], "Zr91": [6.27, 8.25, 8.18], "Zr92": [7.39, 0.57, 8.39], "Zr93": [1.21, 6.47, 9.29], "Zr97": [10.73, 9.04, 2.19], "Zr102": [1.23, 9.61, 11.14], "Zr103": [3.43, 7.42, 0.83], "Zr104": [1.02, 0.36, 8.08], "Zr107": [3.81, 1.61, 3.79], "S108": [8.4, 2.17, 11.14]}}, {"charge": "−1", "unpaired_electrons": 1, "carriers": "on or beside the defect", "lowest_of_the_charges_tried_at_fermi_levels": "above 3.97 eV", "formation_energy_in_r2scan_ev": 11.92, "correction_included_in_hse06_ev": 0.22, "bonds_of_the_added_S": "O at 1.51, O at 1.53 Å", "atoms_with_most_spin": [{"atom": "S108", "spin": 0.61}, {"atom": "O10", "spin": 0.16, "from_the_added_atom_angstrom": 1.5, "bonds": "S at 1.51, Zr at 2.18 Å"}, {"atom": "O57", "spin": 0.11, "from_the_added_atom_angstrom": 1.5, "bonds": "S at 1.53, Zr at 2.22, Zr at 2.51 Å"}], "unpaired_electrons_tried_in_either_method": [1], "starts": {"HSE06": 1, "r²SCAN": 26}, "largest_force_ev_per_angstrom": 0.027, "relaxed_positions_of_atoms_that_moved_over_0.15_angstrom": {"O1": [0.72, 4.24, 7.09], "O3": [9.0, 1.5, 7.66], "O5": [4.39, 3.47, 3.6], "O6": [9.05, 4.0, 9.13], "O7": [8.36, 8.29, 9.47], "O10": [7.77, 2.11, 11.69], "O12": [6.67, 4.64, 10.32], "O13": [3.66, 9.54, 11.29], "O14": [4.69, 1.16, 11.24], "O15": [2.0, 7.58, 10.75], "O16": [0.61, 2.29, 8.92], "O17": [2.05, 2.68, 0.36], "O21": [0.54, 0.15, 0.99], "O25": [3.83, 10.38, 4.67], "O26": [-0.15, 10.18, 6.84], "O28": [3.61, 4.3, 6.74], "O30": [7.81, -0.04, 10.04], "O31": [3.39, 2.04, 8.73], "O32": [1.92, 2.43, 3.92], "O33": [6.39, 6.96, 9.81], "O34": [1.04, 1.56, 6.41], "O39": [2.73, 6.03, 2.0], "O40": [9.06, 10.28, 1.74], "O43": [2.79, 5.23, 9.1], "O44": [1.98, 11.1, 10.07], "O49": [0.42, 9.32, 9.22], "O52": [6.06, 4.76, 7.87], "O53": [5.47, 1.02, 2.71], "O56": [10.23, 6.71, 8.44], "O57": [10.15, 2.88, 0.35], "O61": [6.7, 10.08, 1.05], "O63": [10.36, 8.86, 0.14], "O66": [9.83, 2.84, 5.31], "O67": [4.21, 3.81, 10.41], "O69": [1.86, 8.72, 1.65], "O70": [2.9, 0.55, 2.27], "O71": [6.18, 2.24, 8.97], "Zr75": [2.08, 3.27, 5.84], "Zr77": [2.16, 3.31, 10.0], "Zr78": [5.86, 2.87, 10.97], "Zr79": [9.75, 8.75, 8.03], "Zr83": [7.47, 0.35, 2.8], "Zr84": [1.12, 1.8, 1.91], "Zr85": [8.22, 5.77, 9.03], "Zr87": [8.36, 9.21, -0.01], "Zr90": [4.81, 10.48, 1.33], "Zr92": [7.34, 0.71, 8.3], "Zr93": [1.29, 6.46, 9.28], "Zr97": [10.67, 9.05, 2.25], "Zr99": [10.48, 0.87, 4.97], "Zr100": [3.8, 0.28, 9.62], "Zr101": [9.95, 3.24, 7.57], "Zr102": [1.23, 9.59, 11.18], "Zr103": [3.45, 7.41, 0.85], "Zr104": [1.0, 0.36, 8.08], "Zr107": [3.81, 1.61, 3.81], "S108": [9.14, 1.92, 11.08]}}]}